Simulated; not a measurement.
{"formula": "Ba2Mg3AgSn4", "space_group": "P-4m2", "property": "Bader charges", "method": {"name": "r²SCAN, with Bader's analysis of the density", "program": "our DFT code", "known_error": "In our tests on over 100 crystals, our DFT code's and VASP's mean charges of an element differed by 0.01 e in the median, and by about 0.3 e at most, in perchlorates, where our DFT code's match a calculation with all the electrons."}, "notes": ["Sites are numbered by element in the order of the structure's list, and are given only where an element's atoms differ by 0.05 e or more.", "A Bader charge is not an oxidation state: in a salt it's usually smaller, and in an alloy it also counts how the atoms share the space.", "Our own script averages the atoms' charges, and gives any maximum of the density on a bond between two like atoms of a non-metal or metalloid to those atoms.", "Electrons between the atoms, as in an electride, count as an atom's unless the density has a maximum there.", "The values leave out spin–orbit coupling."], "values": {"mean_charges_e": {"Ba": 1.23, "Mg": 1.42, "Ag": -0.48, "Sn": -1.56}, "charges_of_unlike_sites_e": {"Mg1": 1.47, "Mg2": 1.4, "Sn1": -1.42, "Sn2": -1.42, "Sn3": -1.7}, "mean_basin_volumes_Å3": {"Ba": 29.8, "Mg": 8.5, "Ag": 26.4, "Sn": 43.7}}, "structure": {"cell": {"a": 4.861, "c": 12.105}, "sites": [["Ba", "2g", 0, 0.5, 0.2433], ["Mg", "1a", 0, 0, 0], ["Mg", "2g", 0, 0.5, 0.6371], ["Ag", "1b", 0.5, 0.5, 0], ["Sn", "1c", 0.5, 0.5, 0.5], ["Sn", "1d", 0, 0, 0.5], ["Sn", "2g", 0, 0.5, 0.87]], "relaxed_in": "r²SCAN", "starting_structure": "a calculated one from the Alexandria database"}, "ground_state": {"method": "r²SCAN", "program": "our DFT code", "energy_above_hull_meV_per_atom": 52, "magnetic_order": "none"}, "run_times": {"this_property": ["Our DFT code, r²SCAN single point with Bader charges (10 atoms, 294 k-points): 25 s on 4 vCPUs (AMD EPYC)."]}}